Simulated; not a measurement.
{"formula": "Li3PmTm2Te6", "space_group": "C2/m", "property": "band gap", "method": {"name": "HSE06, without phonons or spin–orbit coupling, but for the values that name the coupling", "program": "our DFT code", "known_error": "In our tests on six semiconductors with 4f electrons in the core, HSE06's gap was narrower than the measured one, mostly an edge of absorption, by 0.35 eV on average and by up to 0.6."}, "notes": ["HSE06's band edges were sought on its k-mesh, at points where the ground state's bands lie at or near their edges, and where its own levels pointed to a narrower gap. So a place that symmetry doesn't fix is usually taken from those bands, and is only rough.", "Real 4f levels can lie within the gap, and absorb light below it.", "Coordinates of k are in the reciprocal axes of the conventional cell.", "The remaining notes are on the crystal's structure and ground state.", "Pm and Tm are calculated as trivalent, with their 4f electrons held in the core, so those moments and levels are left out. Their PAW files are pslibrary's, regenerated with an added f projector that was set by agreement with VASP.", "Tm's empty 4f level may really lie below the conduction band, and narrow the gap.", "The ground state's values with spin–orbit coupling are our DFT code's without it, plus the changes that VASP finds in r²SCAN, since our DFT code can't add it with our PAW files that hold 4f electrons in the core."], "caution": "The crystal's structure or ground state is in some doubt; see the notes after the results.", "structure": {"cell": {"a": 7.479, "b": 12.956, "c": 7.44, "beta": 109.55}, "sites": [["Li", "2a", 0, 0, 0], ["Li", "4g", 0, 0.335, 0], ["Pm", "2d", 0, 0.5, 0.5], ["Tm", "4h", 0, 0.1669, 0.5], ["Te", "4i", 0.2421, 0, 0.7552], ["Te", "8j", 0.2439, 0.1713, 0.2457]], "relaxed_in": "r²SCAN+rVV10", "starting_structure": "a calculated one from the Alexandria database"}, "values": {"band_gap_eV": 1.54, "gap_type": "indirect", "valence_top_at": "Γ", "conduction_bottom_at": "zone-boundary point k = (0.5, 0.5, −0.5)", "least_direct_gap_eV": 2.21, "least_direct_gap_at": "near k = (0, 0.74, 0)", "band_gap_with_spin_orbit_eV": 1.25, "least_direct_gap_with_spin_orbit_eV": 2.09}, "ground_state": {"method": "r²SCAN+rVV10", "program": "our DFT code", "energy_above_hull_meV_per_atom": 3, "band_gap_eV": 1.22, "band_gap_with_spin_orbit_eV": 0.94, "magnetic_order_without_4f_moments": "none"}, "notes_on_the_results": {"notes": ["The gap with spin–orbit coupling is HSE06's, less the 0.29 eV that the coupling takes from the gap in VASP's r²SCAN on this structure. That is only an estimate, and may be too wide, since VASP's band edges weren't searched for. The least direct gap with it is estimated in the same way. The coupling can't be added in our DFT code, since our PAW files with 4f electrons in the core are only scalar-relativistic.", "The remaining notes are on the crystal's structure and ground state.", "The ground state's band edges weren't searched for again with spin–orbit coupling, so its gap with that may be too wide."]}, "run_times": {"this_property": ["Our DFT code, HSE06 single point with band energies (12 atoms, 60 k-points, bands at 3 k-points): 3.0 min on 32 vCPUs (Intel Xeon)."]}}